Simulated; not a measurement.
{"formula": "Cs2CuBr4", "space_group": "Pnma", "property": "refractive index and optical absorption", "method": {"name": "r²SCAN+rVV10 by independent particles, moved to HSE06's gap, without excitons, local fields, phonons or spin–orbit coupling", "program": "dft", "known_error": "We have no test on magnets, and in our tests on 54 other crystals with direct gaps over 1.2 eV, it missed the refractive index measured below the gap by 3% on average."}, "notes": ["The onsets share the error of HSE06's gap. In our tests on 44 magnetic insulators of 3d metals, HSE06 missed the measured gap, mostly an edge of absorption, by 0.7 eV on average, and was usually too wide.", "The remaining notes are on the crystal's structure and ground state.", "Without a U, the gap in r²SCAN+rVV10 of a compound with moments on an open d shell can be several times too narrow.", "r²SCAN+rVV10 can choose the wrong magnetic order, or give one to a crystal that really has none."], "caution": "Some of these results are doubtful; see the notes after them.", "structure": {"cell": {"a": 10.092, "b": 7.846, "c": 12.761}, "sites": [["Cs", "4c", 0.0069, 0.25, 0.1658], ["Cs", "4c", 0.1267, 0.25, 0.6077], ["Cu", "4c", 0.2299, 0.25, 0.9197], ["Br", "4c", -0.0023, 0.25, 0.8799], ["Br", "4c", 0.3474, 0.25, 0.0816], ["Br", "8d", 0.203, 0.0183, 0.3554]], "relaxed_in": "r²SCAN+rVV10", "starting_structure": "a measured one from the Crystallography Open Database"}, "values": {"refractive_index_at_long_wavelengths": 1.82, "electronic_permittivity": 3.32, "refractive_index_at_589_nm": 1.82, "refractive_index_at_589_nm_by_polarisation": {"along a": 1.97, "along b": 1.78, "along c": 2.01}, "birefringence_at_long_wavelengths": 0.098, "birefringence_at_589_nm": 0.227, "abbe_number": null, "onset_of_direct_absorption_at_1_per_μm_eV": 1.97, "onset_above_band_gap_eV": 0.05, "onset_of_direct_absorption_at_10_per_μm_eV": 2.03, "direct_absorption_at_589_nm_per_μm": 10, "efficiency_of_an_ideal_solar_cell_0.5_μm_thick_by_direct_absorption_percent": 22.4}, "ground_state": {"method": "r²SCAN+rVV10", "program": "dft", "energy_above_hull_meV_per_atom": 11, "magnetic_order": "antiferromagnetic"}, "notes_on_the_results": {"notes": ["Every transition is moved up by 1.37 eV, which makes the least direct gap 1.93 eV, as in HSE06. That is also its band gap, to within 0.02 eV.", "The transition across r²SCAN+rVV10's least direct gap is forbidden or nearly so: its Kane energy 2|p|²/m is under 0.01 eV. The first transition at that point whose mean Kane energy is 1 eV or more lies 2.83 eV higher.", "Some polarisation reaches 1 per μm at 1.96 eV, and at 2.16 eV all of them do, a spread of 0.20 eV. By axis, it is first reached at 2.16 eV along a, 1.96 eV along b and 2.08 eV along c.", "Up to 9 eV, the mean ε₂, smoothed, has 5 peaks, of which the lowest in energy and the most prominent are 1.2 at 2.1 eV, 1.0 at 4.1 eV, 1.5 at 4.8 eV and 0.96 at 5.8 eV.", "Light of 589 nm lies above the direct gap, so the index there is the real part of a complex one, which we haven't tested and which can change fast with the wavelength. The mean index doesn't rise from 656 nm to 486, where it is 2.05 and 1.87, so it has no Abbe number.", "Sunlight (AM1.5G) offers 16.5 mA/cm² above the band gap of 1.92 eV, of which a film 500 nm thick on a mirror, with no reflection at its front, absorbs 15.1. With only the radiative loss of a perfect absorber with that gap, a film's efficiency would be 22.4%. That is as uncertain as the absorption near the edge.", "The shift exceeds the gap that it corrects, so the strength of the absorption near the edge is uncertain. Where that absorption is strong, the index is uncertain too, even at long wavelengths. In a magnet one shift for all transitions is crude, and those within an ion's own shell, which colour many such crystals, are missing.", "The order of its spins splits polarisations that the given structure makes alike, so the spread of the onsets is unsure, and the birefringence may owe something to that order."]}, "run_times": {"this_property": ["HSE06 single point with band energies (56 atoms, 2 k-points, bands at 1 k-point, spin-polarised): 1.8 min on 32 vCPUs (AMD EPYC).", "r²SCAN+rVV10 single point with independent-particle optics (56 atoms, 24 k-points, 340 empty bands, spin-polarised): 1.7 h on 32 vCPUs (AMD EPYC).", "r²SCAN+rVV10 single point with independent-particle optics (56 atoms, 24 k-points, 1 k-point for the optics, 93 empty bands, spin-polarised): 4.3 min on 16 vCPUs (AMD EPYC).", "Together these used 58 vCPU-hours."]}}